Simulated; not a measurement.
{"formula": "NiW0.625Mo0.375O4", "space_group": "P2/c", "property": "random alloy", "of": {"alloy": "NiW1-xMoxO4", "x": 0.375}, "method": {"name": "r²SCAN+U (U = 2.4 eV on Ni, 2.7 eV on Mo and 3 eV on W) on a special quasirandom cell of 96 atoms, at 0 K and without the entropy of mixing; the gap is HSE06's without spin–orbit coupling, from that cell's highest filled level to its lowest empty one", "program": "The DFT code, and icet 4.0 for the arrangement", "known_error": "In our tests on 44 magnetic insulators of 3d metals, HSE06 missed the measured gap, mostly an edge of absorption, by 0.7 eV on average, and was usually too wide."}, "notes": ["The gap is that of one small arrangement, whose outermost levels may lie on a few atoms, so it can differ in a larger cell.", "In our tests two codes' mixing energies differed by up to 1.3 meV per atom, which here would be 0.03 eV in the interaction parameter.", "r²SCAN+U can choose the wrong magnetic order for an end member, or give one to a crystal that really has none.", "The distances are means over each shared site's 6 nearest atoms.", "The formation energy is relative to Ni's fitted energy, Mo's fitted energy, W's fitted energy and O₂'s fitted energy."], "structure": {"cell": {"a": 4.606, "b": 5.677, "c": 4.901, "beta": 89.72}, "sites": [["Ni", "2e", 0, 0.1592, 0.25], [{"W": 0.625, "Mo": 0.375}, "2f", 0.5, 0.6821, 0.25], ["O", "4g", 0.2422, 0.1224, 0.5959], ["O", "4g", 0.2804, 0.392, 0.0675]], "relaxed_in": "r²SCAN+U", "starting_structure": "one between the relaxed NiWO4 and NiMoO4, both begun in the structure of NiWO4, which is a measured one from the Crystallography Open Database"}, "values": {"band_gap_eV": 3.57, "mixing_energy_meV_per_atom": -0.2, "interaction_parameter_eV_per_shared_site": -0.006, "formation_energy_eV_per_atom": -1.866, "net_spin_moment_μB_per_atom": 0.0, "mean_sizes_of_spin_moments_in_atomic_spheres_μB": {"Ni": 1.7}, "density_g_per_cm3": 7.09, "volume_Å3_per_atom": 10.68, "volume_above_vegards_law_percent": -0.1, "mean_nearest_neighbour_distances_Å": {"W–O": 1.94, "Mo–O": 1.94}}, "ground_state": {"method": "r²SCAN+U", "program": "dft", "energy_above_hull_meV_per_atom": 0}, "notes_on_the_results": {"notes": ["The cell's spins were started in the antiferromagnetic order that was found for NiWO4. No other start was tried, so a lower state may exist, and a real alloy's spins may be disordered. The mixing energy is taken from each end member's own lowest state, which for NiMoO4 is antiferromagnetic.", "The structure is the supercell's average, in NiWO4's symmetry, and the atoms lie up to 0.04 Å from its sites. A learned potential took the relaxation's first steps, and DFT finished it."]}, "run_times": {"this_property": ["r²SCAN+U single point, 27 runs: from 8 s (12 atoms, 72 k-points, light settings) to 84 s (24 atoms, 150 k-points, spin-polarised) on 4 vCPUs, summing to 8.4 min.", "r²SCAN+U single point, 16 runs (spin-polarised): from 7 s (24 atoms, 36 k-points, light settings) to 9.1 min (96 atoms, 4×4×4 k-mesh) on 16 vCPUs (AMD EPYC), summing to 12 min.", "r²SCAN+U relaxation (12 atoms, 72 k-points, spin-polarised, 7 steps): 41 s on 4 vCPUs (Intel Xeon Platinum 8488C).", "r²SCAN+U relaxation, 2 runs (spin-polarised): 13 s (12 atoms, 72 k-points, 7 steps) and 4.7 min (96 atoms, 12 k-points, 6 steps) on 16 vCPUs (AMD EPYC).", "r²SCAN+U single point with band energies, 3 runs (24 atoms, spin-polarised): from 61 s (150 k-points, bands at 26 k-points) to 69 s (24 k-points, bands at 15 k-points) on 4 vCPUs, summing to 3.3 min.", "r²SCAN+U single point with band energies, 5 runs (spin-polarised): from 25 s (24 atoms, 150 k-points, bands at 30 k-points) to 12 min (96 atoms, 4×4×4 k-mesh, bands at 36 k-points) on 16 vCPUs (AMD EPYC), summing to 26 min.", "r²SCAN+U+SOC single point with band energies (24 atoms, 24 k-points, bands at 15 k-points): 99 s on 16 vCPUs (AMD EPYC).", "The learned potential PET-OMat, first guess at the structure, which DFT may not use (12 atoms): 9 s on 4 vCPUs (AMD EPYC).", "The learned potential PET-OMat, relaxations of the shaken end members, with the choice of their supercell (96 atoms): 41 s on 4 vCPUs (AMD EPYC).", "icet and the learned potential PET-OMat, search for a special quasirandom structure, and its relaxation to start DFT from (96 atoms): 48 s on 4 vCPUs (AMD EPYC).", "HSE06 single point with band energies (96 atoms, 8 k-points, bands at 3 k-points, spin-polarised): 16 min on 32 vCPUs (AMD EPYC).", "Together these used 21 vCPU-hours.", "Of these, the runs added for a random alloy's supercell (methods run: r²SCAN+U, a learned potential, HSE06) used 21 vCPU-hours.", "A calculation may also rest on runs that weren't added for it.", "Its runs, timed or not, include those on its pure end members."]}}